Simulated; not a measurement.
{"formula": "Ca3PbBr8", "space_group": "P6_3mc", "property": "electric field gradients and quadrupole couplings", "method": {"name": "r²SCAN+rVV10", "program": "dft", "known_error": "In our tests on 74 crystals, 83 quadrupole couplings of various elements lay typically 10% from the measured ones, and within 25% four times in five, though small ones can be far off."}, "notes": ["The gradients are for atoms at rest. Vzz is the tensor's principal value of largest size. A coupling is the size of eQVzz/h, for the isotope's tabulated quadrupole moment Q (Stone, IAEA, INDC(NDS)-0833, 2021). A site's number counts its element's sites in the structure's order.", "Spin–orbit coupling is left out, which can move the gradients at and beside Pb. In our tests it moved some heavy elements' by next to nothing, and Bi's in Bi₂Se₃ by over half.", "We haven't compared a gradient at Pb with measurement, so the known error doesn't cover it.", "The remaining notes are on the crystal's structure and ground state.", "Without spin–orbit coupling, the gap in r²SCAN+rVV10 of a halide of Tl or Pb is typically about 10% too narrow.", "With spin–orbit coupling a gap in r²SCAN+rVV10 is usually too narrow, so it needn't be nearer the real one than the gap without."], "caution": "Some of these results are doubtful; see the notes after them.", "structure": {"cell": {"a": 8.458, "c": 13.267}, "sites": [["Ca", "6c", 0.1672, 0.8328, 0], ["Pb", "2b", "1/3", "2/3", 0.265], ["Br", "2a", 0, 0, 0.1173], ["Br", "2b", "1/3", "2/3", 0.8803], ["Br", "6c", 0.1554, 0.8446, 0.3772], ["Br", "6c", 0.4945, 0.5055, 0.1226]], "relaxed_in": "r²SCAN+rVV10", "starting_structure": "a calculated one from the Alexandria database"}, "values": {"sites": {"Ca": {"Vzz_1e21_V_per_m2": -0.55, "asymmetry": 0.72, "isotope": "43Ca", "quadrupole_coupling_size_MHz": 0.545, "highest_NQR_line_MHz": 0.11}, "Pb": {"Vzz_1e21_V_per_m2": -0.66, "asymmetry": 0.0}, "Br1": {"Vzz_1e21_V_per_m2": -2.82, "asymmetry": 0.0, "Vzz_axis": "along c", "isotope": "79Br", "quadrupole_coupling_size_MHz": 21.0, "highest_NQR_line_MHz": 10.5}, "Br2": {"Vzz_1e21_V_per_m2": -2.53, "asymmetry": 0.0, "Vzz_axis": "along c", "isotope": "79Br", "quadrupole_coupling_size_MHz": 18.9, "highest_NQR_line_MHz": 9.46}, "Br3": {"Vzz_1e21_V_per_m2": -11.3, "asymmetry": 1.0, "isotope": "79Br", "quadrupole_coupling_size_MHz": 84.6, "highest_NQR_line_MHz": 48.8}, "Br4": {"Vzz_1e21_V_per_m2": 6.38, "asymmetry": 0.36, "Vzz_axis": "towards a neighbouring Pb", "isotope": "79Br", "quadrupole_coupling_size_MHz": 47.6, "highest_NQR_line_MHz": 24.3}}}, "ground_state": {"method": "r²SCAN+rVV10", "program": "dft", "energy_above_hull_meV_per_atom": 18, "magnetic_order": "none"}, "notes_on_the_results": {"notes": ["By Löwdin's projections, Br1's p orbital along the axis of Vzz holds 1.84 electrons, and the two across it 1.82 each on average; Br3's p orbital along the axis of Vzz holds 1.90 electrons, and the two across it 1.79 each on average; Br4's p orbital along the axis of Vzz holds 1.76 electrons, and the two across it 1.84 each on average. These counts move charge from anions to cations, so they compare only between sites with like neighbours, and to about 0.03 electron. In our tests an imbalance of under 0.2 electron followed the gradient poorly.", "Where the asymmetry is near 1, Vzz's sign and axis say little."]}, "run_times": {"this_property": ["r²SCAN+rVV10 single point with electric field gradients (24 atoms, 75 k-points): 12 s on 16 vCPUs (Intel Xeon).", "r²SCAN+rVV10 single point (24 atoms, 75 k-points): 16 s on 16 vCPUs (AMD EPYC).", "Together these used 7.5 vCPU-minutes."]}}